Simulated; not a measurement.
{"formula": "Cu3Au", "space_group": "Pm-3m", "property": "surface energy and work function", "of": {"face": "(1 1 0)", "terminations": ["CuAu, with 2 Cu at 1.32 Å beneath it as cut", "2 Cu, with CuAu at 1.32 Å beneath it as cut"]}, "method": {"name": "r²SCAN on a slab", "program": "dft", "known_error": "In our r²SCAN tests, work functions were 0.2 eV too low on average and up to 0.7 (37 faces of 16 crystals), and five elements' mean surface energies within 21% of measurement; compounds' are untested."}, "notes": ["The surface stress is rough: in our test on one face of a metal, it went from 0.8 to 1.9 N/m with the mesh and the thickness.", "The cut breaks 30.4 Cu–Au (2.64 Å) and 30.4 Cu–Cu (2.64 Å) bonds per nm², for the two new faces together.", "The slab's two sides differ, so its energy and stress are their means, and any pair of numbers is in the order of the terminations.", "The slab is bare and stoichiometric. A learned potential (PET-OMat) chose its cut and starting positions, from which r²SCAN relaxed it, with its middle held. A reconstruction may have been missed, and no other thickness was tried.", "The values leave out spin–orbit coupling."], "values": {"mean_surface_energy_J_per_m2": 1.57, "work_function_eV": [4.74, 4.4], "mean_tensile_surface_stress_averaged_over_directions_N_per_m": 1.5, "outer_atoms_move_out_from_slab_middle_A": [{"Au": -0.01, "Cu": -0.07}, {"Cu": -0.18}]}, "structure": {"cell": {"a": 3.734}, "sites": [["Cu", "3c", 0, 0.5, 0.5], ["Au", "1a", 0, 0, 0]], "relaxed_in": "r²SCAN", "starting_structure": "a measured one from the Crystallography Open Database", "slab": {"atoms": 24, "thickness_A": 15.8, "surface_cell": {"a": 3.73, "b": 5.28, "gamma": 90.0}}}, "ground_state": {"method": "r²SCAN", "program": "dft", "energy_above_hull_meV_per_atom": 0, "magnetic_order": "none"}, "notes_on_the_results": {"notes": ["Another cut of this face gives 1.54 J/m²."]}, "run_times": {"this_property": ["The learned potential PET-OMat, screening and relaxations of candidate slabs, 3 runs (at most 112 atoms): from 31 s (1 face) to 65 s (8 faces) on 16 vCPUs, summing to 2.2 min.", "r²SCAN relaxation in a fixed cell, 4 runs (cell with vacuum): from 44 s (28 atoms, 49 k-points, 4 steps) to 4.3 min (48 atoms, 35 k-points, 4 steps) on 16 vCPUs (AMD EPYC), summing to 8.3 min.", "r²SCAN single point, 3 runs (cell with vacuum): from 25 s (28 atoms, 121 k-points) to 3.2 min (48 atoms, 88 k-points) on 16 vCPUs (AMD EPYC), summing to 4.9 min.", "r²SCAN single point, 5 runs: from 31 s (4 atoms, 4,050 k-points) to 4.3 min (8 atoms, 2,200 k-points) on 4 vCPUs (Intel Xeon), summing to 9.8 min.", "Together these used 4.8 vCPU-hours.", "These runs were for 4 cuts of its faces together."]}}